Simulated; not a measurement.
{"formula": "Zn3Ga2Cr12S24", "space_group": "I-4m2", "property": "refractive index and optical absorption", "method": {"name": "r²SCAN by independent particles, moved to HSE06's gap, without excitons, local fields, phonons or spin–orbit coupling", "program": "dft", "known_error": "We have no test on magnets, and in our tests on 54 other crystals with direct gaps over 1.2 eV, it missed the refractive index measured below the gap by 3% on average."}, "notes": ["In a magnet one shift for all transitions is crude, and those within an ion's own shell, which colour many such crystals, are missing.", "HSE06 can open a false gap in a magnetic chalcogenide, pnictide or intermetallic compound of V, Cr, Fe, Co or Ni that is really a metal, or make a real gap far too wide: in one of our tests three times the measured one.", "The onsets share the error of HSE06's gap. In our tests on 44 magnetic insulators of 3d metals, HSE06 missed the measured gap, mostly an edge of absorption, by 0.7 eV on average, and was usually too wide.", "The remaining notes are on the crystal's structure and ground state.", "r²SCAN can choose the wrong magnetic order, or give one to a crystal that really has none."], "caution": "Some of these results are doubtful; see the notes after them.", "values": {"refractive_index_at_long_wavelengths": 2.83, "electronic_permittivity": 7.99, "refractive_index_at_589_nm": 3.24, "refractive_index_at_589_nm_by_polarisation": {"across c": 3.26, "along c": 3.21}, "birefringence_at_long_wavelengths": 0.009, "birefringence_at_589_nm": 0.046, "abbe_number": null, "onset_of_direct_absorption_at_1_per_μm_eV": 2.17, "onset_above_band_gap_eV": 0.44, "onset_of_direct_absorption_at_10_per_μm_eV": 2.6, "direct_absorption_at_589_nm_per_μm": 0.5, "efficiency_of_an_ideal_solar_cell_0.5_μm_thick_by_direct_absorption_percent": 16.2}, "structure": {"cell": {"a": 7.064, "c": 29.914}, "sites": [["Zn", "2a", 0, 0, 0], ["Zn", "4f", 0, 0.5, 0.0826], ["Ga", "4e", 0, 0, 0.3305], ["Cr", "8i", 0.2376, 0, 0.7932], ["Cr", "8i", 0.2478, 0, 0.126], ["Cr", "8i", 0.2503, 0, 0.4579], ["S", "8i", 0.2302, 0, 0.5381], ["S", "8i", 0.2302, 0, 0.8728], ["S", "8i", 0.2313, 0, 0.2046], ["S", "8i", 0.2645, 0, 0.3766], ["S", "8i", 0.268, 0, 0.7117], ["S", "8i", 0.2698, 0, 0.0446]], "relaxed_in": "r²SCAN", "starting_structure": "a guess, made by putting other elements into another crystal's structure, and relaxing or resizing it with learned potentials"}, "ground_state": {"method": "r²SCAN", "program": "dft", "energy_above_hull_meV_per_atom": 0, "magnetic_order": "ferrimagnetic", "kind_of_order_is_decided_in_this_method": false}, "notes_on_the_results": {"notes": ["Every transition is moved up by 0.62 eV, which makes the least direct gap 1.86 eV, as in HSE06. The band gap in HSE06 is 1.73 eV, and without phonons nothing is absorbed between the two. The calculated cell is nearly 3 copies of a smaller one, whose bands it folds together, so the least direct gap here may be an indirect gap of that smaller cell.", "The transition across r²SCAN's least direct gap, at Γ in this cell's folded zone, is weak: its Kane energy 2|p|²/m is 0.13 eV, as a mean over polarisations (0.19 across c and 0.00 along c). That is summed over the 2 transitions within about 0.03 eV of the lowest. The first transition at that point whose mean Kane energy is 1 eV or more lies 0.86 eV higher.", "Direct absorption that is under 1 per μm, but can still matter in a thick piece, begins at the least direct gap of 1.86 eV.", "The polarisations' onsets lie close together: their spread, from where one reaches 1 per μm to where all do, is 0.03 eV.", "Up to 9 eV, the mean ε₂, smoothed by 0.1 eV, has a peak of 9.2 at 4.7 eV.", "Light of 589 nm lies above the direct gap, so the index there is the real part of a complex one, which we haven't tested and which can change fast with the wavelength. The mean index rises by 0.4399 from 656 to 486 nm, for an Abbe number of 5.1, which doesn't count, since the crystal absorbs at or near those wavelengths.", "Sunlight (AM1.5G) offers 21.7 mA/cm² above the band gap of 1.73 eV, of which a film 500 nm thick on a mirror, with no reflection at its front, absorbs 12.4 by direct transitions. With only the radiative loss of a perfect absorber with that gap, a film's efficiency would be 16.2%.", "The remaining notes are on the crystal's structure and ground state.", "The magnetic order is undecided, since the lowest states are too close to rank with confidence.", "The gap depends on the order: in r²SCAN and on the same k-points, another state, with opposed spins and no net moment, has a gap that is 0.44 eV wider.", "Without a U, the gap in r²SCAN of a compound with moments on an open d shell can be several times too narrow."]}, "run_times": {"this_property": ["HSE06 single point with band energies (41 atoms, 9 k-points, bands at 6 k-points, spin-polarised): 89 s on 32 vCPUs (AMD EPYC).", "r²SCAN single point with independent-particle optics (41 atoms, 64 k-points, 400 bands, k·p interpolation between the k-points, spin-polarised): 3.9 min on 16 vCPUs (AMD EPYC).", "r²SCAN single point with independent-particle optics (41 atoms, 64 k-points, 1 k-point for the optics, 116 empty bands, spin-polarised): 3.0 min on 16 vCPUs (AMD EPYC).", "Together these used 2.7 vCPU-hours."]}}